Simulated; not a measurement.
{"fragment": "OOH", "formula": "HO2", "covered_by": "O*, 12 in the cell, or 11.8 a nm²", "face": "Ru(0001)", "about": "Part of a network of reactions for the thermal atomic layer deposition of Ru on itself. The slab was cut from the crystal at rev-vdW-DF2's lattice (a = 2.711, c = 4.276 Å), and is 6.4 Å thick, with its lowest 50% of atoms held. In rev-vdW-DF2's tests of this slab with Cl, CO and an adatom, a finer k-mesh than the energies' moved an energy of adsorption by up to 0.01 eV (0.5%), a wider cell (where the site was the same) by 0.01 eV (0.6%), and more held layers by 0.07 eV (3.3%), where the percentages are of those energies' mean size.", "method": "Plane-wave PAW DFT in our DFT code. rev-vdW-DF2 made the structures and vibrations, from starts that learned potentials proposed, and r²SCAN+rVV10, optB88-vdW and RPBE are single points on those structures. optB88-vdW is close kin to rev-vdW-DF2, so their agreement shows little. RPBE has no dispersion, so it binds large fragments too weakly, to the slab and to each other. A star marks what is adsorbed. Energies are electronic, with no zero-point energy unless they say so. PET-MAD ran with D3 dispersion. The slab is Ru64, with its lowest 32 atoms held, in a cell of 1.02 nm² by 22.5 Å, with a dipole correction. Its k-mesh is 2×2 shifted for structures and 3×3 shifted for energies, which are extrapolated from a Gaussian smearing of 0.2 eV. Each energy had a search for lower electronic states. rev-vdW-DF2's also tested for a magnet, and the other methods have spin only where it found one. In a bond or a structure the slab's atoms are marked (s) and the layer's (l), and z is from the slab's highest atom under the layer alone. Atoms count as bonded within 1.22 times the sum of their covalent radii plus 0.1 Å, and hollows of different stacking aren't told apart. Wavenumbers are with the slab held still, so by the reduced mass the stretch of a bond to one of its atoms is too low, by up to about half where that atom is much the lighter. The layer is held still too, so the stretch of a heavy atom's bond to one of its light atoms can be several times too low. The layer's copies are spectators, and whatever the equation names is added to them. Every structure has that same count, which stay whole on the slab but are arranged anew, and its energy is taken against the layer alone, as its own search arranged it, which needn't be the lowest way. What is added can squeeze the spectators into the rest of a small cell, which can cost more than on a wide face at this coverage. Only a metal atom that is added, bare or in a complex, may bond to spectators, and not if one of its ligands is their like. Any other bond to one counts as another species, and so as another step. Whether such a layer would form, or last at a process's temperature, isn't tested here.", "the_layer_alone_in_rev-vdW-DF2": {"copies_by_their_bonds": {"O to 3 Ru": 12}}, "known_errors": ["Against 9 binding energies of H, O and small molecules on Ru, Rh and Ir, derived from measurements, the mean absolute error was 0.33 eV (29% of the mean size) in rev-vdW-DF2, 0.49 (43%) in r²SCAN+rVV10, 0.33 (29%) in optB88-vdW and 0.29 (25%) in RPBE. In rev-vdW-DF2, all of them were too strong. RPBE's error is mostly that of NH₃ and two alkanes, which it binds too weakly or not at all. In rev-vdW-DF2, 7 differences between them of over 0.2 eV (0.61 on average) were 25% off, and 100% had the right sign. So rev-vdW-DF2 missed our pass mark (0.2 eV and 25%, with differences under 50% off and 85% right in sign). Trends between faces are barely tested. No measured case had a halogen, a precursor or a large ligand, or was on Mo or a compound.", "That check is of clean faces. Among spectators only two values were checked, water's binding among O on Ru and CO's barrier to burning among O on Rh (with 0.44 of a layer, against the measured 0.5), and the mean absolute error was 0.18 eV (20% of the mean size) in rev-vdW-DF2, 0.33 (37%) in r²SCAN+rVV10, 0.18 (21%) in optB88-vdW and 0.27 (30%) in RPBE. These are too few for a pass.", "A lower arrangement may exist. A fragment that is no step's reactant has seldom had such a start.", "Of 161 random states and tops on covered faces, a search twice as long from another seed found one lower by over 0.1 eV for 29 (18%), by 1.12 eV at most, and only a higher one for 25. It found one for 1 of the 2 that had none.", "In 14 random cases with no spin in the narrower cells, VASP's r²SCAN+rVV10 gave the saddles' heights over their two ends within 0.008 eV of this program's on average (1.0% of their mean size), and 0.04 eV at worst."], "search": "The learned potential PET-MAD relaxed 72 starts, and then 32 changes to the lowest. One more had DFT's state on the clean face, held while the spectators settled. Another learned potential relaxed the lowest again. DFT relaxed 6 of the proposed structures.", "reaction": "2 H2O(g) → OOH* + 1.5 H2(g)", "its_energy_eV": {"covered": {"rev-vdW-DF2": 3.39, "r²SCAN+rVV10": 3.43, "optB88-vdW": 3.29, "RPBE": 4.15, "range": "0.86 eV, 24% of their mean size (0.14 eV without RPBE)", "signs": "agree"}, "clean": {"rev-vdW-DF2": 2.63, "r²SCAN+rVV10": 2.83, "optB88-vdW": 2.52, "RPBE": 3.23}}, "rise_from_the_clean_face_eV": {"rev-vdW-DF2": 0.77, "r²SCAN+rVV10": 0.59, "optB88-vdW": 0.78, "RPBE": 0.92, "range": "0.33 eV, 43% of their mean size (0.19 eV without RPBE)", "signs": "agree"}, "in_rev-vdW-DF2": {"bonded": "O to 2 Ru", "bonded_on_the_clean_face": "O to 3 Ru", "bonds_to_the_slab_Å": {"O1–Ru(s)": [2.08, 2.1]}, "own_bonds_Å": {"O1–O2": 1.5, "O2–H3": 0.98}, "bader_charge_e": -0.43, "bader_charges_e": {"O1": -0.47, "O2": -0.52, "H3": 0.57}, "work_function_eV": {"the_layer_alone": 6.48, "with_it": 6.14}, "wavenumbers_cm-1": "61 98 145 252 357 428 601 1271 3561", "to_the_nearest_spectators_Å": ["O1–O(l) 2.88", "O1–O(l) 2.91", "O2–O(l) 3.07"], "structure_Å": "O1 0.00 0.00 1.62; O2 -0.05 1.09 2.64; H3 0.79 0.92 3.10; Ru(s) -1.28 0.34 -0.01; Ru(s) 1.23 0.35 -0.03; O(l) 2.59 1.18 1.17; O(l) -2.64 1.13 1.17; O(l) -1.35 3.49 1.23"}, "doubts": ["Some of these results are doubtful; see the notes after them."], "notes_on_the_results": {"doubts": ["In rev-vdW-DF2 3 of 6 starts of OOH* didn't stay as they were. The lowest of those became OH* + O*, 2.13 eV below the given state, which may be short-lived.", "OOH* on the clean face has no bond to the surface, but a Bader charge of -0.75 e in rev-vdW-DF2. The energy of such a transfer of charge depends on the cell's area, and these functionals tend to overstate it.", "In rev-vdW-DF2 1 of 3 starts of OOH* on the clean face didn't stay as they were. The lowest of those became OH* + O*, 3.61 eV below the given state, which may be short-lived."]}, "run_times": ["a search for a fragment's layers with the learned potential PET-MAD (82 atoms): 707 s on 16 vCPUs (AMD EPYC).", "anneals by molecular dynamics, and relaxations with a learned potential, and not DFT (76 atoms): 113 s on one shared H100.", "relaxations with a learned potential, and not DFT, 2 runs (76 to 79 atoms): 1 to 2 s each on one shared H100.", "rev-vdW-DF2 relaxation of a slab in our DFT code, 10 runs (76 to 79 atoms): 34 to 271 s each on 16 vCPUs (AMD EPYC, Intel Xeon).", "rev-vdW-DF2 single point on a slab in our DFT code, with a search for lower electronic states, 4 runs (76 to 79 atoms): 17 to 331 s each on 16 vCPUs (AMD EPYC, Intel Xeon).", "a search for a fragment's poses with the learned potential PET-MAD (67 atoms): 261 s on 16 vCPUs (AMD EPYC).", "a search for a fragment's poses among spectators with the learned potential PET-MAD (79 atoms): 211 s on 16 vCPUs (Intel Xeon).", "a search for spectators' places around a held fragment with the learned potential PET-MAD (79 atoms): 55 s on 16 vCPUs (AMD EPYC).", "r²SCAN+rVV10 single point on a slab in our DFT code, with a search for lower electronic states, 2 runs (76 to 79 atoms): 132 to 268 s each on 16 vCPUs (AMD EPYC, Intel Xeon).", "optB88-vdW single point on a slab in our DFT code, with a search for lower electronic states, 2 runs (76 to 79 atoms): 44 to 200 s each on 16 vCPUs (AMD EPYC, Intel Xeon).", "RPBE single point on a slab in our DFT code, with a search for lower electronic states, 2 runs (76 to 79 atoms): 33 to 64 s each on 16 vCPUs (AMD EPYC, Intel Xeon).", "rev-vdW-DF2 force constants of an adsorbate by finite differences in our DFT code (79 atoms): 287 s on 16 vCPUs (Intel Xeon)."]}